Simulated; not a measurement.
{"formula": "LiCoO2", "space_group": "R-3m", "property": "the elastic constants, and the bulk, shear and Young's moduli, in a hybrid", "method": {"name": "small strains in a hybrid, starting from the crystal as relaxed in HSEsol", "program": "dft", "run_in": "HSEsol", "as_run": ["The DFT code strained the relaxed crystal in HSEsol. Its stresses are corrected for a coarse k-mesh by runs of r²SCAN."], "by_quantity": ["bulk modulus: HSEsol, Hill's mean"], "in_general": "The crystal is strained slightly along each independent direction, in the hybrid that relaxed it and its own magnetic order. Each cell's atoms are relaxed on a coarse k-mesh, and r²SCAN's change of stress on a fine one corrects for that, except in a magnetic or correlated insulator, or where a strain nearly closes r²SCAN's gap. The moduli are Hill's means at 0 K. The DFT code relaxes the crystal and each strained cell's atoms, and gives the stresses. Our own scripts combine them and fit the constants."}, "notes": ["The DFT code strained the relaxed crystal in HSEsol. Its stresses are corrected for a coarse k-mesh by runs of r²SCAN."], "structure": {"cell": {"a": 2.774, "c": 13.866}, "sites": [["Li", "3a", 0, 0, 0], ["Co", "3b", 0, 0, 0.5], ["O", "6c", 0, 0, 0.239]], "relaxed_in": "HSEsol", "starting_structure": "a measured one from the Crystallography Open Database"}, "values": {"bulk_modulus_in_GPa": 177, "shear_modulus_in_GPa": 110, "Young's_modulus_in_GPa": 273}, "notes_on_the_results": {"notes": ["Elastic constants in GPa (atoms relaxed under strains of about 1%, x along a and y in the plane of a and b): C₁₁ = 440, C₁₂ = 117, C₁₃ = 71.5, C₃₃ = 257, C₄₄ = 69.4, C₁₄ = −4.0.", "A polycrystal, by Hill's mean: bulk modulus 177 GPa, shear modulus 110 GPa, Young's modulus 273 GPa, Poisson's ratio 0.24.", "Held at the hybrid's lattice and not its own, and with its atoms relaxed, r²SCAN gives a bulk modulus of 187 GPa and a shear modulus of 111 GPa."]}, "run_times": {"this_calculation": ["r²SCAN relaxation in a fixed cell for the elastic constants, 5 runs (4 atoms, 784 k-points): from 12 s (3 steps) to 24 s (4 steps) on 4 vCPUs, summing to 92 s.", "HSEsol relaxation in a fixed cell for the elastic constants, 4 runs (4 atoms, 196 k-points): from 7 s (1 step) to 36 s (3 steps) on 16 vCPUs, summing to 76 s.", "r²SCAN single point for the elastic constants, 8 runs (4 atoms): from 1 s (196 k-points) to 5 s (784 k-points) on 4 vCPUs, summing to 25 s.", "Together these used 28 vCPU-minutes."]}}